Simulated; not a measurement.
{"formula": "La4O4Se2S", "space_group": "Amm2", "property": "large polarons", "method": {"name": "r²SCAN, by Fröhlich's model and Feynman's solution of it, from the band masses, the Born charges and the vibrations at Γ", "program": "dft", "known_error": "In our tests on six simple semiconductors and halides, the electrons' coupling lay within 20% of the value that follows from measurements in five (listed by Devreese, arXiv:cond-mat/0004497) and was half of it in CuCl (whose measured phonon we took from memory), and holes, edges of d or f bands and compounds of Pb, Bi or Po weren't tested."}, "notes": ["Spin–orbit coupling is left out. Where an edge is made of the levels of Se, other than s levels, it can change that carrier's mass severalfold, and the other values change with the mass.", "Masses are in electron masses, at the polar phonons' energy from each band edge, and α is the Fröhlich coupling. The model leaves out short-range forces, which can trap a carrier whatever its α.", "Here k is in the reciprocal vectors of the cell that is given.", "The remaining notes are on the crystal's structure and ground state.", "The gap in r²SCAN is typically 20 to 30% too narrow, by our tests."], "structure": {"cell": {"a": 8.497, "b": 4.082, "c": 13.141}, "sites": [["La", "2a", 0, 0, 0], ["La", "2b", 0.5, 0, 0.0249], ["La", "4c", 0.2326, 0, 0.6913], ["O", "2a", 0, 0, 0.5889], ["O", "2b", 0.5, 0, 0.6232], ["O", "4c", 0.2415, 0, 0.0948], ["Se", "4c", 0.3543, 0, 0.3633], ["S", "2a", 0, 0, 0.3149]], "relaxed_in": "r²SCAN", "starting_structure": "a calculated one, made by putting other elements into a structure from the Materials Project or the Crystallography Open Database and relaxing it with the learned potential PET-OMat"}, "values": {"electron_frohlich_coupling": 1.73, "electron_polaron_binding_meV": 71, "electron_polaron_mass_m_e": 0.57, "hole_frohlich_coupling": 2.64, "hole_polaron_binding_meV": 104, "hole_polaron_mass_m_e": 2.4, "mean_longitudinal_polar_phonon_meV": 39}, "ground_state": {"method": "r²SCAN", "program": "dft", "energy_above_hull_meV_per_atom": 2, "magnetic_order": "none"}, "notes_on_the_results": {"notes": ["ε∞ is 6.50 and ε₀ is 24.0, and 1/ε∞ − 1/ε₀, as a mean over directions, is 0.115. The longitudinal polar modes that screen most lie between 17 and 62 meV. One mean stands for them only roughly.", "Electrons, at the zone-boundary point k = (0.5, 0, 0): the conductivity mass is 0.34, and α uses ⟨√m⟩² = 0.55. Summed over the polar modes, α is 1.73, and with a mean phonon of 40 meV the length √(ħ/2mω) is 13.1 Å. The polaron is bound by 71.1 meV, and its mass is 0.57. With the band's anisotropy, the coupling is taken to add to the polaron's mass as α = 2.60 would in a round band. By direction and band, the masses run from about 0.13 to 2.3 or more, so one mass stands for them only roughly.", "Holes, at the zone-boundary point k = (0.5, 0, 0): the conductivity mass is 1.1, and α uses ⟨√m⟩² = 1.4. Summed over the polar modes, α is 2.64, and with a mean phonon of 38 meV the length √(ħ/2mω) is 8.5 Å. The polaron is bound by 104 meV, and its mass is 2.4. With the band's anisotropy, the coupling is taken to add to the polaron's mass as α = 3.41 would in a round band. By direction and band, the masses run from about 0.51 to 4.0 or more, so one mass stands for them only roughly. Another valley at a point near k = (0.5, 0.32, 1), 0.12 eV further from the gap, is left out."]}, "run_times": {"this_property": ["r²SCAN DFPT Γ-point phonons, permittivity and Born charges with their ground state (11 atoms, 80 k-points, further k-points of its own for the field's response): 61 s on 16 vCPUs (AMD EPYC).", "r²SCAN single point with band energies, 4 runs (11 atoms, 48 k-points): from 16 s (bands at 7 k-points) to 27 s (bands at 56 k-points) on 4 vCPUs (AMD EPYC), summing to 77 s.", "Together these used 21 vCPU-minutes."]}}